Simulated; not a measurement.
{"formula": "VPd14Pt", "space_group": "P4/mmm", "property": "Bader charges", "method": {"name": "r²SCAN, with Bader's analysis of the density", "program": "our DFT code", "known_error": "In our tests on over 100 crystals, our DFT code's and VASP's mean charges of an element differed by 0.01 e in the median, and by about 0.3 e at most, in perchlorates, where our DFT code's match a calculation with all the electrons."}, "notes": ["Sites are numbered by element in the order of the structure's list, and are given only where an element's atoms differ by 0.05 e or more.", "A Bader charge is not an oxidation state: in a salt it's usually smaller, and in an alloy it also counts how the atoms share the space.", "Our own script averages the atoms' charges, and gives any maximum of the density on a bond between two like atoms of a non-metal or metalloid to those atoms.", "Electrons between the atoms, as in an electride, count as an atom's unless the density has a maximum there.", "The values leave out spin–orbit coupling.", "The remaining notes are on the crystal's structure and ground state.", "r²SCAN can give a metal moments that are too large, or that the real one lacks, and can choose the wrong order."], "values": {"mean_charges_e": {"V": 1.31, "Pd": -0.08, "Pt": -0.22}, "charges_of_unlike_sites_e": {"Pd1": -0.02, "Pd2": -0.05, "Pd3": -0.02, "Pd4": -0.13, "Pd5": -0.09}, "mean_basin_volumes_Å3": {"V": 10.0, "Pd": 15.1, "Pt": 16.6}}, "structure": {"cell": {"a": 5.52, "c": 7.8}, "sites": [["V", "1a", 0, 0, 0], ["Pd", "1b", 0, 0, 0.5], ["Pd", "1d", 0.5, 0.5, 0.5], ["Pd", "2e", 0, 0.5, 0.5], ["Pd", "2f", 0, 0.5, 0], ["Pd", "8r", 0.2471, 0.2471, 0.245], ["Pt", "1c", 0.5, 0.5, 0]], "relaxed_in": "r²SCAN", "starting_structure": "a calculated one from the Alexandria database"}, "ground_state": {"method": "r²SCAN", "program": "our DFT code", "energy_above_hull_meV_per_atom": 16, "magnetic_order": "ferrimagnetic"}, "run_times": {"this_property": ["Our DFT code, r²SCAN single point with Bader charges (16 atoms, 864 k-points, spin-polarised): 74 s on 16 vCPUs (AMD EPYC)."]}}